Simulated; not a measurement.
{"formula": "Sr2Mn3Bi2O2", "space_group": "I4/mmm", "property": "surface energy and work function", "of": {"face": "(0 0 1)", "terminations": ["Bi, with 2 Mn at 1.81 Å beneath it as cut", "Sr, with MnO2 at 1.60 Å beneath it as cut"]}, "method": {"name": "r²SCAN on a slab", "program": "dft", "known_error": "In our r²SCAN tests on four faces of Fe and Ni, work functions were 0.25 to 1.0 eV too low, and Fe's mean surface energy matched measurement; other magnets' are untested."}, "notes": ["The slab was started in the crystal's magnetic order, and no other was tried at the face.", "The surface stress is rough: in our test on one face of a metal, it went from 0.8 to 1.9 N/m with the mesh and the thickness.", "The moments are sizes, for each element's outermost atoms, however deep those lie. Each is within a sphere whose radius is about 0.4 of its atom's shortest bond, so a change in that bond at the face changes the value by that alone.", "The cut breaks 22.0 Sr–Bi (3.49 Å) and 5.5 Mn–Bi (3.35 Å) bonds per nm², for the two new faces together.", "The slab's two sides differ, so its energy and stress are their means, and any pair of numbers is in the order of the terminations.", "The slab is bare and stoichiometric. A learned potential (PET-OMat) chose its cut and starting positions, from which r²SCAN relaxed it, with its middle held. A reconstruction may have been missed, and no other thickness was tried.", "The values leave out spin–orbit coupling.", "The remaining notes are on the crystal's structure and ground state.", "r²SCAN can give a metal moments that are too large, or that the real one lacks, and can choose the wrong order.", "r²SCAN's large moments on Mn made several metals' volumes over 5% too large in our tests."], "caution": "The crystal's structure or ground state is in some doubt; see the notes after the results.", "structure": {"cell": {"a": 4.264, "c": 20.61}, "sites": [["Sr", "4e", 0, 0, 0.4226], ["Mn", "2a", 0, 0, 0], ["Mn", "4d", 0, 0.5, 0.25], ["Bi", "4e", 0, 0, 0.1623], ["O", "4c", 0, 0.5, 0]], "relaxed_in": "r²SCAN", "starting_structure": "a calculated one from the Materials Project", "slab": {"atoms": 18, "thickness_A": 20.6, "surface_cell": {"a": 4.25, "b": 4.28, "gamma": 90.0}}}, "values": {"mean_surface_energy_J_per_m2": 0.95, "work_function_eV": [4.97, 2.71], "mean_tensile_surface_stress_averaged_over_directions_N_per_m": 2.1, "outer_atoms_move_out_from_slab_middle_A": [{"Bi": 0.08}, {"Sr": -0.04}], "moment_within_spheres_of_topmost_atoms_μB": [{"Mn": 4.21}, {"Mn": 3.88}], "their_moment_within_spheres_in_the_crystal_μB": [{"Mn": 4.13}, {"Mn": 4.01}]}, "ground_state": {"method": "r²SCAN", "program": "dft", "energy_above_hull_meV_per_atom": 4, "magnetic_order": "antiferromagnetic"}, "notes_on_the_results": {"notes": ["The remaining notes are on the crystal's structure and ground state.", "In its magnetic order, a distortion strains the crystal by up to 0.3%, which is averaged out in the structure that is given.", "The ground state's bands, in r²SCAN, touch or overlap only slightly, and that functional can close a real gap."]}, "run_times": {"this_property": ["The learned potential PET-OMat, first guess at the structure, which DFT may not use (18 atoms): 11 s on 4 vCPUs (Intel Xeon).", "The learned potential PET-OMat, screening and relaxations of candidate slabs, 5 runs: from 57 s (at most 96 atoms, 1 face) to 2.6 min (at most 96 atoms, 12 faces) on 16 vCPUs (AMD EPYC), summing to 8.3 min.", "r²SCAN relaxation in a fixed cell, 5 runs (spin-polarised, cell with vacuum): from 2.6 min (18 atoms, 81 k-points, 6 steps) to 17 min (72 atoms, 12 k-points, 10 steps) on 16 vCPUs, summing to 63 min.", "r²SCAN single point, 8 runs (spin-polarised): from 35 s (18 atoms, 594 k-points) to 19 min (72 atoms, 27 k-points, cell with vacuum) on 16 vCPUs, summing to 44 min.", "Together these used 31 vCPU-hours.", "These runs were for 5 cuts of its faces together."]}}